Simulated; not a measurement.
{"formula": "Tl2Ba2CaCu2O8", "space_group": "I4/mmm", "property": "relaxed structure and ground state", "method": {"name": "vdW-DF-cx", "program": "VASP 6.6.1", "in_general": "The crystal is relaxed with density functional theory in VASP, a plane-wave PAW code, using vdW-DF-cx, a nonlocal van der Waals functional, with spin. DFT starts from a learned potential's guess (PET-MAD or PET-OMat) where that lies near the starting structure, and from the starting structure too where the guess goes far. A few collinear magnetic orders are tried wherever a moment survives, and the relaxation keeps the starting symmetry unless such an order lowers it. All this is at 0 K, for perfectly ordered crystals, without zero-point energy, spin–orbit coupling or a Hubbard U. VASP gives the energies, forces and stresses, and our own optimiser moves the atoms and the cell, with the stress corrected for the finite cutoff."}, "values": {"volume_Å3_per_atom": 14.55, "density_g_per_cm3": 7.44, "formation_energy_eV_per_atom": -1.644, "band_gap_eV": 0.0, "magnetic_order": "none"}, "structure": {"cell": {"a": 3.832, "c": 29.729}, "sites": [["Tl", "4e", 0, 0, 0.2883], ["Ba", "4e", 0, 0, 0.1171], ["Ca", "2a", 0, 0, 0], ["Cu", "4e", 0, 0, 0.4498], ["O", "4e", 0, 0, 0.2185], ["O", "4e", 0, 0, 0.3563], ["O", "8g", 0, 0.5, 0.052]], "relaxed_in": "vdW-DF-cx", "starting_structure": "a calculated one from the Materials Project", "before_relaxation": {"space_group": "I4/mmm", "cell": {"a": 3.889, "c": 30.404}, "sites": [["Tl", "4e", 0, 0, 0.2877], ["Ba", "4e", 0, 0, 0.1172], ["Ca", "2a", 0, 0, 0], ["Cu", "4e", 0, 0, 0.4494], ["O", "4e", 0, 0, 0.2193], ["O", "4e", 0, 0, 0.3544], ["O", "8g", 0, 0.5, 0.0521]]}}, "notes_on_the_results": {"notes": ["Relaxed Tl₂Ba₂CaCu₂O₈: space group I4/mmm, 15 atoms in the primitive cell, 14.55 Å³ per atom, 7.44 g/cm³", "Neighbours: Tl has 6 O (1 at 2.02, 1 at 2.08 and 4 at 2.72 Å, the nearest two 180° apart). Ba has 9 O (4 at 2.72, 4 at 2.82 and 1 at 3.01 Å). Ca has 8 O at 2.46 Å [CaO₈ cube]. Cu has 5 O (4 at 1.92 and 1 at 2.78 Å) [CuO₄ square]. O1 has 5 Tl (1 at 2.08 and 4 at 2.72 Å) and 1 Ba at 3.01 Å. O2 has 1 Tl at 2.02 Å, 1 Cu at 2.78 Å and 4 Ba at 2.82 Å. O3 has 2 Cu at 1.92 Å (177° apart), 2 Ca at 2.46 Å and 2 Ba at 2.72 Å. The shortest Cu–Cu distance is 2.98 Å, Ca–Cu 3.09 Å, Ba–Cu 3.36 Å, Ba–Ca 3.48 Å, Tl–Tl 3.54 Å, Ba–Ba 3.83 Å, Ca–Ca 3.83 Å and Tl–Ba 3.91 Å.", "Formation energy: −1.644 eV per atom, from hcp Tl (space group P6_3/mmc), bcc Ba (space group Im-3m), fcc Ca (space group Fm-3m), fcc Cu (space group Fm-3m) and O₂ molecules.", "Magnetism: no moments. No lower state came from starting with parallel or opposed spins.", "Band gap (vdW-DF-cx): none, so it is a metal. The density of states at the Fermi level, averaged over about 0.1 eV, is 0.16 per eV per atom."]}, "run_times": {"this_calculation": ["VASP, vdW-DF-cx single point, 12 runs: from 27 s (15 atoms, 25 k-points, spin-polarised, light settings) to 9.2 min (30 atoms, 100 k-points, spin-polarised, light settings) on 32 vCPUs, summing to 35 min.", "The learned potential PET-OMat, finite-difference Hessian to precondition DFT's relaxation (15 atoms): 11 s on 4 vCPUs (AMD EPYC).", "VASP, vdW-DF-cx relaxation (15 atoms, 121 k-points, 4 steps): 4.0 min on 32 vCPUs (AMD EPYC).", "VASP, vdW-DF-cx single point with band energies (15 atoms, 200 k-points, bands at 74 k-points): 83 s on 32 vCPUs (AMD EPYC).", "Together these used 21 vCPU-hours."]}}